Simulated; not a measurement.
{"formula": "InV4Se8", "space_group": "F-43m", "property": "Bader charges", "method": {"name": "r²SCAN, with Bader's analysis of the density", "program": "our DFT code", "known_error": "In our tests on over 100 crystals, our DFT code's and VASP's mean charges of an element differed by 0.01 e in the median, and by about 0.3 e at most, in perchlorates, where our DFT code's match a calculation with all the electrons."}, "notes": ["Sites are numbered by element in the order of the structure's list, and are given only where an element's atoms differ by 0.05 e or more.", "A Bader charge is not an oxidation state: in a salt it's usually smaller, and in an alloy it also counts how the atoms share the space.", "Our own script averages the atoms' charges, and gives any maximum of the density on a bond between two like atoms of a non-metal or metalloid to those atoms.", "The remaining notes are on the crystal's structure and ground state.", "r²SCAN can choose the wrong magnetic order, or give one to a crystal that really has none."], "caution": "The crystal's structure or ground state is in some doubt; see the notes after the results.", "structure": {"cell": {"a": 10.506}, "sites": [["In", "4a", 0, 0, 0], ["V", "16e", 0.3907, 0.3907, 0.3907], ["Se", "16e", 0.1406, 0.1406, 0.1406], ["Se", "16e", 0.6249, 0.6249, 0.6249]], "relaxed_in": "r²SCAN", "starting_structure": "a calculated one, made by putting other elements into a structure from the Materials Project or the Crystallography Open Database and relaxing it with the learned potential PET-OMat"}, "values": {"mean_charges_e": {"In": 1.13, "V": 1.4, "Se": -0.84}, "charges_of_unlike_sites_e": {"Se1": -0.85, "Se2": -0.82}, "mean_basin_volumes_Å3": {"In": 20.3, "V": 10.6, "Se": 28.4}}, "ground_state": {"method": "r²SCAN", "program": "our DFT code", "energy_above_hull_meV_per_atom": 0, "magnetic_order": "ferromagnetic"}, "notes_on_the_results": {"notes": ["The remaining notes are on the crystal's structure and ground state.", "A distortion to a lower symmetry strains the crystal by up to 0.6% and shifts atoms by up to 0.04 Å, which is averaged out in the structure that is given.", "Calculated moments can open a gap as narrow as this crystal's in one that is really a metal, as r²SCAN's do in TaSe₂, though a real gap may also be wider."]}, "run_times": {"this_property": ["Our DFT code, r²SCAN single point with Bader charges (13 atoms, 5×5×5 k-mesh, spin-polarised): 88 s on 4 vCPUs (AMD EPYC)."]}}